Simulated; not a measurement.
{"formula": "Mg3IrO6", "space_group": "R-3", "property": "surface energy and band edges", "of": {"face": "(1 0 -1 1)", "terminations": ["MgO2, with Ir at 0.44 Å beneath it as cut", "O, with Mg at 0.32 Å, O at 0.63 Å and O at 1.26 Å beneath it as cut"]}, "method": {"name": "r²SCAN on a slab", "program": "dft"}, "notes": ["The cut breaks 16.6 Mg–O (2.02 to 2.20 Å) and 2.8 Ir–O (1.92 Å) bonds per nm², for the two new faces together.", "The slab's two sides differ, so its energy and stress are their means, and any pair of numbers is in the order of the terminations.", "The slab is bare and stoichiometric. A learned potential (PET-OMat) chose its cut.", "The values leave out spin–orbit coupling.", "The remaining notes are on the crystal's structure and ground state.", "With spin–orbit coupling a gap in r²SCAN is usually too narrow, so it needn't be nearer the real one than the gap without.", "The magnetic orders were compared without spin–orbit coupling, which is strong on Ir, and can change which is lowest.", "r²SCAN can choose the wrong magnetic order, or give one to a crystal that really has none."], "caution": "Some of these results are doubtful; see the notes after them.", "structure": {"cell": {"a": 8.581, "c": 10.18}, "sites": [["Mg", "18f", 0.0423, 0.2676, 0.2072], ["Ir", "3a", 0, 0, 0], ["Ir", "3b", 0, 0, 0.5], ["O", "18f", 0.0239, 0.1867, 0.8837], ["O", "18f", 0.024, 0.2005, 0.3991]], "relaxed_in": "r²SCAN", "starting_structure": "a calculated one from the Alexandria database", "slab": {"atoms": 60, "thickness_A": 18.0, "surface_cell": {"a": 6.0, "b": 6.0, "gamma": 91.2}}}, "values": {"mean_surface_energy_J_per_m2": null, "ionisation_energy_eV": null, "electron_affinity_eV": null}, "ground_state": {"method": "r²SCAN", "program": "dft", "energy_above_hull_meV_per_atom": 27, "magnetic_order": "ferrimagnetic"}, "notes_on_the_results": {"notes": ["As cut, the slab has an electric field inside, from a polar cut or from charge that passes between its sides, and it wasn't relaxed. Another termination of this face needn't have one. Such a field tilts a slab's levels, and makes its energy depend on its thickness. So its figures are unreliable, and none is given as a value.", "The remaining notes are on the crystal's structure and ground state.", "Its opposed Ir moments are equal, as in an antiferromagnet, and it counts as ferrimagnetic only because no symmetry relates their sites.", "Without a U, the gap in r²SCAN of a compound with moments on an open d shell can be several times too narrow."], "on_the_method": {"known_error": "None applies, since it gives no value."}}, "run_times": {"this_property": ["The learned potential PET-OMat, first guess at the structure, which DFT may not use (20 atoms): 8 s on 4 vCPUs (AMD EPYC).", "The learned potential PET-OMat, screening and relaxations of candidate slabs, 5 runs: from 8 s (at most 96 atoms) to 8.4 min (at most 200 atoms, 5 faces) on 16 vCPUs (AMD EPYC), summing to 21 min.", "r²SCAN single point, 24 runs (spin-polarised): from 15 s (20 atoms, 160 k-points) to 15 min (100 atoms, 63 k-points, cell with vacuum) on 16 vCPUs (AMD EPYC), summing to 92 min.", "r²SCAN relaxation in a fixed cell, 9 runs (spin-polarised, cell with vacuum): from 57 s (60 atoms, 12 k-points, 5 steps) to 7.8 min (120 atoms, 12 k-points, 8 steps) on 16 vCPUs (AMD EPYC), summing to 35 min.", "r²SCAN relaxation in a fixed cell (180 atoms, 12 k-points, spin-polarised, cell with vacuum, 7 steps): 7.6 min on 32 vCPUs (AMD EPYC).", "r²SCAN single point with band energies, 4 runs (spin-polarised): from 7 s (20 atoms, 108 k-points, bands at 1 k-point) to 17 min (180 atoms, 27 k-points, bands at 11 k-points, cell with vacuum) on 16 vCPUs (AMD EPYC), summing to 28 min.", "r²SCAN single point with band energies (20 atoms, 32 k-points, bands at 1 k-point, spin-polarised): 12 s on 4 vCPUs (AMD EPYC).", "HSE06 single point (20 atoms, 32 k-points, spin-polarised): 25 s on 16 vCPUs (AMD EPYC).", "HSE06 single point, 2 runs (60 atoms, 6 k-points, spin-polarised, cell with vacuum): 41 to 55 min each on 16 vCPUs (AMD EPYC).", "HSE06 single point, 2 runs (8 k-points, spin-polarised, cell with vacuum): 4.8 h (80 atoms) and 9.2 h (120 atoms) on 32 vCPUs.", "Together these used 524 vCPU-hours.", "These runs were for 6 cuts of its faces together."]}}